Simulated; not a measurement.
{"formula": "Ba2CaUO6", "space_group": "P2_1/c", "property": "lattice thermal conductivity", "of": {"temperature_K": 300}, "method": {"name": "the phonons' Boltzmann equation with three-phonon, four-phonon and isotope scattering, and wave-like tunnelling between branches, on forces from r²SCAN", "program": "The DFT code, phono3py 4.13 and FourPhonon 1.3, with our own scripts for the force constants", "known_error": "In our test of r²SCAN near 300 K on 7 crystals with such strongly damped phonons, it was typically a factor of 1.4 from the measured value, and mostly too low."}, "notes": ["The crystal is taken as perfectly ordered, and any mixing of its elements on one kind of site, as in a solid solution, would usually lower the conductivity, and greatly if their masses differ widely.", "The conductivity is a mean over directions, for the perfect lattice as it is at 0 K, whether or not that survives to this temperature.", "The force constants were fitted to the forces in 70 randomly displaced supercells, with Born charges found by perturbation theory with r²SCAN.", "The strongest bonds set the cubic forces' share, which says little of a loosely held atom.", "The carriers' medians are weighted by the heat that each mode carries, and that of the free path needn't be the product of the other two. These medians follow whichever modes still carry the heat, so more scattering can raise them.", "Branches are counted from the lowest at each wavevector.", "The phonons' mesh has 405 wavevectors, and a listed mode's share of the heat is that of all its equivalent wavevectors together. The modes nearest Γ also stand for the longer waves that the mesh misses, so their shares, and those of the lowest frequencies, depend on the mesh. The four-phonon rates are sampled at random, so the lifetime and share of a mode that is scattered mostly that way can be far off.", "Tunnelling between branches is in the conductivity, and is left out of the shares of the heat and of the medians.", "An element's sites are numbered in the order in which the structure lists them.", "Wavevectors q are in the reciprocal axes of the conventional cell.", "The vibrations are calculated without spin–orbit coupling, which can shift them with such heavy atoms.", "The remaining notes are on the crystal's structure and ground state.", "Where empty 5f levels set the gap, that in r²SCAN can be far narrower than a hybrid functional's, and we haven't tested it against measurement.", "With spin–orbit coupling a gap in r²SCAN is usually too narrow, so it needn't be nearer the real one than the gap without."], "caution": "Some of these results are doubtful; see the notes after them.", "values": {"conductivity_W_per_m_K": 1.5, "conductivity_by_axis_W_per_m_K": {"a": 1.6, "b": 1.6, "c": 1.4}, "principal_conductivities_W_per_m_K": [1.4, 1.6, 1.6], "isotopically_pure_conductivity_W_per_m_K": 1.5, "conductivity_in_100_nm_grains_W_per_m_K": 1.3, "conductivity_by_axis_within_one_100_nm_grain_W_per_m_K": {"a": 1.4, "b": 1.4, "c": 1.3}, "frequency_below_which_heat_is_carried_in_100_nm_grains_cm-1": {"50%": 55, "90%": 445}, "percent_of_heat_by_the_lowest_three_branches_in_100_nm_grains": 56, "lattice_thermal_diffusivity_mm2_per_s": 0.7, "isochoric_heat_capacity_MJ_per_m3_K": 2.15, "heat_carriers": {"median_free_path_nm": 11, "median_speed_km_per_s": 2.3, "median_lifetime_ps": 5.0, "percent_of_heat_capacity_that_carries_half_the_heat": 1.1}, "frequency_below_which_heat_is_carried_cm-1": {"50%": 48, "90%": 367}, "percent_of_heat_by_frequency_cm-1": {"0 to 50": 52, "50 to 100": 21, "100 to 150": 6, "150 to 200": 1, "200 to 250": 3, "250 to 300": 4, "300 to 350": 2, "350 to 400": 2, "400 to 450": 1, "450 to 500": 4, "over 500": 4}, "percent_of_heat_by_branch": {"1": 22, "2": 28, "3": 11, "4": 5, "5": 2, "6": 1, "7 to 60": 30}, "modes_that_carry_the_most_heat": [{"branch": 3, "at": "q = (0, 1/9, 0)", "equivalent_wavevectors": 2, "frequency_cm-1": 29, "speed_km_per_s": 4.5, "lifetime_ps": 14, "percent_of_heat": 2.6}, {"branch": 2, "at": "q = (0, 0, 1/5)", "equivalent_wavevectors": 2, "frequency_cm-1": 21, "speed_km_per_s": 2.7, "lifetime_ps": 33, "percent_of_heat": 2.5}, {"branch": 1, "at": "q = (0, 1/9, 1/5)", "equivalent_wavevectors": 4, "frequency_cm-1": 25, "speed_km_per_s": 2.5, "lifetime_ps": 19, "percent_of_heat": 2.0}, {"branch": 2, "at": "q = (0, 1/9, 0)", "equivalent_wavevectors": 2, "frequency_cm-1": 16, "speed_km_per_s": 2.7, "lifetime_ps": 30, "percent_of_heat": 1.9}, {"branch": 2, "at": "q = (1/9, 1/9, −1/5)", "equivalent_wavevectors": 4, "frequency_cm-1": 25, "speed_km_per_s": 2.6, "lifetime_ps": 16, "percent_of_heat": 1.8}, {"branch": 3, "at": "q = (1/9, 1/9, −1/5)", "equivalent_wavevectors": 4, "frequency_cm-1": 44, "speed_km_per_s": 4.4, "lifetime_ps": 5.6, "percent_of_heat": 1.8}, {"branch": 2, "at": "q = (1/9, 1/9, 0)", "equivalent_wavevectors": 4, "frequency_cm-1": 24, "speed_km_per_s": 2.4, "lifetime_ps": 18, "percent_of_heat": 1.8}, {"branch": 1, "at": "q = (1/9, 1/9, 0)", "equivalent_wavevectors": 4, "frequency_cm-1": 24, "speed_km_per_s": 2.4, "lifetime_ps": 16, "percent_of_heat": 1.6}], "heat_capacity_weighted_anharmonic_linewidth_percent_of_frequency": 4.4, "cubic_forces_at_classical_thermal_displacements_percent_of_harmonic": 14, "four_phonon_percent_of_heat_carrying_phonons_scattering": 22, "tunnelling_percent_of_conductivity": 24}, "structure": {"cell": {"a": 6.17, "b": 6.131, "c": 10.623, "beta": 125.37}, "sites": [["Ba", "4e", 0.2552, 0.0179, 0.7496], ["Ca", "2a", 0, 0, 0], ["U", "2d", 0.5, 0, 0.5], ["O", "4e", 0.1937, 0.012, 0.2649], ["O", "4e", 0.2792, 0.7141, 0.0367], ["O", "4e", 0.3271, 0.2402, 0.0396]], "relaxed_in": "r²SCAN", "starting_structure": "a calculated one from the Materials Project"}, "ground_state": {"method": "r²SCAN", "program": "dft", "energy_above_hull_meV_per_atom": 0, "magnetic_order": "none"}, "notes_on_the_results": {"notes": ["The direction of the lowest principal value lies 2° from the normal to a and b.", "The conductivity would be 28% higher without four-phonon scattering, and 1% lower in the relaxation-time approximation.", "Our own correction for the longest sound waves, which phono3py's mesh samples poorly, gives 10% of the conductivity.", "The grains' walls are taken to scatter every phonon. The conductivity in grains includes 0.37 W/(m K) of tunnelling, which was calculated again with the walls' scattering added to the modes' widths. The values by axis within one grain include tunnelling.", "Tunnelling isn't calculated again for the mean values without four-phonon scattering and with one isotope of each element, but is held at 0.37 W/(m K).", "By the fitted force constants, the lowest optical mode at Γ is 46 cm⁻¹, with 57% of its kinetic energy on Ba and 43% on O (21% on O2 and 19% on O3); and the lowest mode of the waves that double the cell, at q = (0, 0, 1/2), is 40 cm⁻¹, moving the atoms mostly along b, with 57% of its kinetic energy on Ba, 23% on O (12% on O2 and 10% on O3) and 18% on U. A mode can be low because its atoms are heavy, so these shares needn't show which atom is held most loosely.", "At 300 K its phonons are strongly damped. Heat then also shifts their frequencies, which is left out, and can change the value by a third or more.", "A separate calculation of its harmonic spectrum, by frozen waves, found no imaginary mode at its own wavevectors."]}, "run_times": {"this_property": ["Drawing of randomly displaced supercells: 2 s on 4 vCPUs (Intel Xeon).", "r²SCAN single point, 32 runs: from 13 s (60 atoms, 4 k-points) to 4.4 min (100 atoms, 4 k-points) on 4 vCPUs, summing to 20 min.", "r²SCAN single point, 41 runs: from 8 s (100 atoms, 2 k-points) to 34 s (100 atoms, 4 k-points) on 16 vCPUs, summing to 11 min.", "r²SCAN single point (80 atoms, 2 k-points): 3 s on one H100 GPU.", "r²SCAN DFPT permittivity and Born charges with their ground state (20 atoms, 54 k-points, 96-point k-mesh for the field's response in a reduced basis): 2.0 min on 16 vCPUs (Intel Xeon 6975P-C).", "phono3py and FourPhonon, phonon Boltzmann transport with three-phonon scattering and randomly sampled four-phonon processes, after a fit of force constants to given forces (20 atoms, 405 three-phonon q-points): 7.4 min on 16 vCPUs (AMD EPYC).", "Together these used 6.8 vCPU-hours and 3 s of an H100."]}}